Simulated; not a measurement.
{"formula": "Cs2SeBr4", "space_group": "I4/mmm", "property": "Bader charges", "method": {"name": "r²SCAN+rVV10, with Bader's analysis of the density", "program": "our DFT code", "known_error": "In our tests on over 100 crystals, our DFT code's and VASP's mean charges of an element differed by 0.01 e in the median, and by about 0.3 e at most, in perchlorates, where our DFT code's match a calculation with all the electrons."}, "notes": ["A Bader charge is not an oxidation state: in a salt it's usually smaller, and in an alloy it also counts how the atoms share the space.", "Our own script averages the atoms' charges, and gives any maximum of the density on a bond between two like atoms of a non-metal or metalloid to those atoms.", "The remaining notes are on the crystal's structure and ground state.", "The gap of a halide in r²SCAN+rVV10 is typically 25 to 35% too narrow, by our tests."], "values": {"mean_charges_e": {"Cs": 0.85, "Se": 0.36, "Br": -0.52}, "mean_basin_volumes_Å3": {"Cs": 38.3, "Se": 28.5, "Br": 39.4}}, "structure": {"cell": {"a": 7.716, "c": 9.686}, "sites": [["Cs", "4d", 0, 0.5, 0.25], ["Se", "2a", 0, 0, 0], ["Br", "8h", 0.2402, 0.2402, 0]], "relaxed_in": "r²SCAN+rVV10", "starting_structure": "a calculated one from the Alexandria database"}, "ground_state": {"method": "r²SCAN+rVV10", "program": "our DFT code", "energy_above_hull_meV_per_atom": 59, "magnetic_order": "none"}, "notes_on_the_results": {"notes": ["The basins leave out 9% of the cell, where the density is under 0.001 electrons per bohr³."]}, "run_times": {"this_property": ["Our DFT code, r²SCAN+rVV10 single point with Bader charges (7 atoms, 5×5×5 k-mesh): 28 s on 4 vCPUs (Intel Xeon)."]}}